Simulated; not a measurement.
{"material": "amorphous Ge₂₀Si₁₆Sb₇Se₅₇", "nominal_atomic_percent": {"Ge": 20.0, "Sb": 7.0, "Se": 57.0, "Si": 16.0}, "how_its_cells_were_made": "A learned potential (a NEP) cooled 6 melts of about 100 atoms (starting temperature 1200 K) at 0.7 K/ps, under 0.3 GPa, and another, PET-MAD, annealed them. VASP, in r²SCAN+rVV10 without spin, then relaxed each glass's atoms and volume at 0 K. The melts were cooled under a load, which was chosen to bring six trial glasses near their measured densities. So fast a quench leaves more disorder than a real glass has, and the composition may really crystallise or unmix.", "cell": "Number 5 of 6. One cell's values scatter about the glass's.", "atoms_in_the_cell": {"Ge": 20, "Sb": 6, "Se": 56, "Si": 16}, "structure": {"method": "A learned potential's quench, last relaxed in r²SCAN+rVV10 by our DFT code.", "cubic_cell_side_angstrom": 14.041, "positions_angstrom": {"Ge": [[7.99, 3.83, 8.4], [8.27, 2.61, 11.59], [4.66, 7.31, 3.28], [11.74, 5.54, 1.2], [5.03, 12.12, 13.93], [8.56, 4.11, 4.41], [0.88, 4.81, 6.11], [8.14, 0.73, 13.22], [11.88, 2.24, 3.12], [5.83, 9.94, 1.26], [1.23, 4.47, 3.65], [3.55, 5.09, 3.15], [7.33, 2.12, 1.06], [5.67, 4.02, 0.61], [2.55, 10.94, 4.71], [3.35, 4.74, 6.83], [10.44, 3.28, 8.14], [13.29, 0.89, 6.12], [1.01, 3.24, 1.42], [8.32, 1.8, 3.29]], "Sb": [[7.67, 0.54, 6.7], [9.21, 4.15, 0.62], [13.7, 3.02, 7.72], [8.64, 11.14, 12.89], [12.14, 8.97, 9.94], [10.02, 10.33, 2.53]], "Se": [[10.53, 2.45, 10.63], [3.69, 8.59, 0.77], [6.79, 12.99, 12.16], [8.3, 4.85, 12.34], [1.91, 4.98, 14.02], [2.1, 11.61, 2.34], [11.13, 4.07, 4.36], [7.42, 5.25, 2.15], [13.68, 6.9, 6.31], [12.3, 5.87, 12.77], [6.88, 0.18, 4.27], [3.27, 2.35, 6.18], [13.3, 9.71, 3.96], [3.8, 7.44, 8.57], [5.43, 13.8, 7.82], [3.01, 12.73, 12.76], [3.24, 10.96, 8.07], [12.58, 3.12, 0.93], [12.29, 10.91, 11.67], [8.5, 11.09, 5.58], [8.22, 11.86, 1.29], [4.83, 6.22, 12.0], [10.5, 8.94, 0.34], [7.33, 6.11, 8.75], [1.21, 0.97, 0.69], [8.62, 8.25, 3.19], [10.38, 13.77, 12.96], [4.96, 11.32, 4.02], [12.33, 10.59, 7.87], [5.01, 5.38, 5.05], [6.82, 2.98, 6.47], [2.51, 0.7, 9.76], [11.16, 5.49, 8.95], [1.04, 13.55, 6.85], [6.3, 8.39, 6.13], [0.25, 6.44, 2.59], [11.28, 13.6, 6.26], [10.03, 7.5, 6.37], [6.89, 8.87, 13.15], [2.71, 8.32, 4.68], [6.39, 10.3, 9.48], [9.49, 12.78, 9.42], [0.28, 8.99, 0.26], [1.06, 6.75, 10.94], [4.22, 2.99, 2.33], [4.11, 2.29, 12.61], [3.44, 4.09, 9.58], [9.57, 8.67, 10.03], [10.29, 0.56, 2.76], [6.75, 2.39, 9.85], [3.32, 9.7, 11.55], [12.81, 13.88, 9.82], [0.27, 3.0, 11.47], [12.63, 11.93, 1.1], [4.96, 0.01, 1.34], [13.81, 1.04, 3.82]], "Si": [[10.73, 0.16, 10.71], [8.41, 8.78, 5.42], [6.2, 10.66, 5.77], [3.21, 6.21, 10.4], [2.47, 2.58, 11.02], [4.65, 8.34, 12.81], [11.54, 12.66, 8.33], [0.36, 5.11, 12.39], [12.41, 10.09, 13.78], [0.47, 7.79, 4.39], [1.8, 1.52, 7.7], [4.25, 9.49, 9.49], [9.45, 6.92, 8.54], [3.29, 0.62, 13.93], [5.45, 11.56, 7.78], [0.21, 10.52, 1.99]]}}, "density": {"method": "The volume that VASP's r²SCAN+rVV10 gave after the learned potential's quench.", "known_error": "It was about 4% under the measured density in 32 chalcogenide glasses and films.", "g_per_cm3": 4.23}, "thermal_conductivity": {"method": "Calculated by the harmonic theory of Allen and Feldman, in r²SCAN+rVV10 without spin, by our plane-wave PAW DFT code. That relaxed the cell's atoms again at its volume, to 0.003 eV/Å, and found its force constants by perturbation theory, at 300 eV and Γ. They were interpolated to 4×4×4 wavevectors, with the long-ranged forces of the Born charges. A mode's diffusivity sums its couplings to the others by the heat flux, and we gave that sum's delta function a Gaussian's standard deviation of 0.46 meV, which is four spacings of the lower half of the modes. The modes have Bose–Einstein statistics, and the structure is frozen at every temperature. Anharmonicity, the long free paths of sound waves, any electrons' heat and a film's interfaces are left out.", "known_error": "It usually reads low, and it failed its check on changes. For about 35 chalcogenide glasses and films at room temperature, it gave a median of about 0.75 of the measured value, and 0.6 to 1.15 for eight in ten. Most bulk selenides read about 0.7, as did Ge₂Sb₂Te₅, the best-measured film, while one laboratory's films and two Te-rich glasses mostly read high. It followed the changes among bulk Ge–Ga–Se glasses, but among like tellurides it did worse than assuming none. Other temperatures are unchecked, and many such glasses soften or crystallise below 600 K.", "at_300_k_w_per_m_k": 0.171, "along_x_y_and_z_at_300_k_w_per_m_k": [0.157, 0.163, 0.195], "by_temperature_w_per_m_k": {"100 K": 0.152, "150 K": 0.162, "200 K": 0.167, "250 K": 0.17, "300 K": 0.171, "400 K": 0.173, "500 K": 0.174, "600 K": 0.174}}, "dielectric_response": {"method": "Perturbation theory in r²SCAN+rVV10 by our DFT code, on one shifted k-point, with the ions' part from the harmonic modes at Γ. One soft mode can dominate that part in a cell.", "known_error": "These weren't checked against measurements, and defect levels in a quenched cell's gap can inflate them. In 99 chalcogenide cells the electronic constant was a median 6% above that of a method in VASP, and the static one 9%.", "electronic_dielectric_constant": 7.75, "static_dielectric_constant": 14.3, "mean_born_charges_e": {"Ge": 1.77, "Sb": 1.94, "Se": -1.55, "Si": 2.49}}, "run_times": ["r²SCAN+rVV10 relaxation, perturbation theory with a field and Allen–Feldman sums in our DFT code (98 atoms): 934 s on 16 vCPUs (AMD EPYC)."]}